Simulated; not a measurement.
{"material": "amorphous SiO₂/largely crystalline HfO₂ with an oxide layer of 50% Bi and 50% La", "family": "dipole layers between amorphous silica and largely crystalline hafnia", "design": {"dopant": "La", "codopant": "Bi", "share": 50}, "added_cations_1e14_per_cm2": {"Bi": 3.63, "La": 3.63}, "method": "Learned potentials made this structure. NEP89 quenched the two films, and PET-MAD relaxed them, and then, with every mass set to 25 u, melted the middle of the stack at 5000 K, held it at 3200 K for 4.5 ps, cooled it to 1400 K in 9 ps and then to 100 K, and relaxed it. r²SCAN at 500 eV (PAW, Γ point, dipole correction) then relaxed it for up to 12 steps, towards 0.12 eV/Å. Atoms tagged 0 stayed where the potentials put them, and those tagged 2 moved as one body. The undoped stacks' and crystalline oxides' values were calculated beforehand in the DFT code, with the same PAW files. A threshold shift is the vacuum step of a blank, which is the same stack with a layer of HfO₂, less this stack's.", "check_against_measurements": "This method missed its check: for six elements, differences between mean shifts were 0.32 V off, where 0.25 was allowed and predicting no change gives 0.44. That supports a large change's direction, and not its size. The other quantities are unchecked. No measured shift was compared for Bi.", "limits": "There is no silicon channel, gate metal or fixed charge, and the layer was put at the interface by hand. The potentials have no explicit long-range electrostatics. PET-MAD's energies favour large dipoles more than r²SCAN's do, so it probably exaggerates differences between layers. The slab's free faces can set its gap. The melt's height is fixed by an assumed volume for each oxide, which the added thickness mostly repeats.", "note": "This is one small glass. Its step scatters from glass to glass by 0.6 to 1.2 V, depending on the layer, so only the mean of many is a prediction. A state's shares are as the DFT code divides it among the atoms, and another division would give other shares.", "zero_of_the_shifts": "The blank only adds HfO₂ to HfO₂, which should shift nothing, yet its vacuum step lies 0.26 ± 0.05 V from that of the stack with no layer, for an unknown cause. So the zero of these shifts is unsure by about that much, and those from the blank were mostly more negative than the measured ones.", "threshold_shift_of_all_cells_V": {"mean": -0.727, "standard_error": 0.077, "cells": 128, "mean_from_the_stack_with_no_layer": -0.463}, "r2SCAN": {"vacuum_step_hafnia_less_silica_eV": -1.554, "slab_gap_eV": 3.411, "highest_filled_state_shares": {"Si": 0.0, "O": 0.83, "Hf": 0.02, "Bi": 0.13, "La": 0.02}, "lowest_empty_state_shares": {"Si": 0.0, "O": 0.41, "Hf": 0.06, "Bi": 0.42, "La": 0.11}, "threshold_shift_V": -0.363, "largest_force_left_eV_per_angstrom": 0.109, "dopants": {"Bi": {"effective_coordination_number": 3.34, "oxygen_bond_angstrom": 2.154, "share_of_its_oxygens_on_Si": 0.5, "share_of_its_oxygens_on_Hf": 0.25}, "La": {"effective_coordination_number": 5.44, "oxygen_bond_angstrom": 2.424, "share_of_its_oxygens_on_Si": 0.38, "share_of_its_oxygens_on_Hf": 0.56}}, "Si_O_Si_bridges": 42, "oxygens_on_one_Si": 12, "O_O_bonds": 0}, "structure_from_the_learned_potentials": {"cell_angstrom": [10.5, 10.5, 30.0], "elements": "Si Si O O Si O Si O O O O O Si O O O Si O O O O Si O O Si O O O O O Si O O O O O O Si O O Si O O O Si O O O O O O Si O Si O O O Si O Si Si O Si Si Si Si Si O Si O Si O O O O Hf O Hf O O Hf O O Hf Hf Hf O Hf Hf O Hf O O O O O O O O Hf Hf O O O Hf Hf O Hf O O O O O Hf O O Hf Hf O O O Hf O O O O O Hf O O O Hf Hf O O O O Hf Hf Hf O O O O Bi O Bi O La Bi O Bi La O O O O La O O O La O O", "tags": "11101100101010010100111100111001100011101110011100100000011110100000011022212222111112112111122221212221221222112112221111211121112221221121212111111111111111111111", "positions_angstrom": [[9.984, 7.719, 11.441], [10.054, 4.892, 11.416], [9.095, 7.91, 10.122], [8.092, 8.083, 7.94], [0.132, 2.523, 9.281], [9.342, 7.316, 12.827], [3.524, 4.917, 7.966], [3.116, 3.634, 7.021], [5.002, 7.964, 12.857], [4.098, 6.416, 5.474], [4.233, 2.99, 11.607], [0.769, 2.7, 6.045], [0.767, 0.084, 11.082], [2.774, 8.664, 6.444], [2.64, 6.227, 7.607], [7.45, 1.294, 10.027], [5.498, 5.743, 6.106], [0.077, 3.725, 10.382], [1.29, 6.825, 5.518], [4.812, 10.078, 6.038], [4.071, 0.418, 11.079], [4.777, 3.525, 10.161], [0.298, 6.315, 10.977], [4.366, 8.458, 10.357], [6.309, 0.128, 6.232], [5.06, 5.32, 7.612], [1.954, 3.125, 14.659], [9.502, 5.816, 19.007], [3.586, 4.445, 9.523], [6.863, 2.955, 7.675], [2.055, 2.389, 7.001], [5.122, 2.214, 9.276], [10.372, 7.194, 16.989], [10.346, 6.828, 7.859], [1.585, 2.335, 8.559], [8.13, 5.674, 8.953], [1.936, 9.833, 10.255], [7.19, 0.481, 11.439], [6.136, 1.353, 12.324], [6.619, 6.899, 6.05], [8.867, 0.48, 13.949], [10.418, 1.077, 10.052], [6.469, 6.855, 10.853], [3.594, 10.123, 8.473], [2.75, 7.057, 6.213], [8.429, 5.012, 11.394], [6.151, 4.356, 10.308], [6.634, 9.466, 11.257], [6.418, 1.572, 5.473], [9.166, 7.465, 5.618], [8.526, 0.46, 12.356], [3.431, 10.082, 6.866], [10.021, 4.987, 6.108], [7.791, 7.989, 6.333], [2.642, 0.963, 6.503], [6.151, 4.342, 5.499], [6.517, 0.387, 7.817], [3.561, 8.86, 17.091], [0.116, 9.204, 11.697], [3.519, 9.814, 10.041], [4.515, 1.469, 12.208], [9.66, 3.036, 8.028], [7.266, 5.515, 10.371], [9.029, 7.041, 8.779], [10.364, 6.546, 6.248], [6.956, 3.012, 6.042], [6.589, 1.735, 8.702], [8.534, 3.008, 5.646], [9.867, 3.431, 6.453], [9.791, 1.779, 14.362], [5.631, 8.168, 11.374], [7.341, 9.453, 5.78], [5.958, 7.381, 24.521], [8.35, 9.13, 22.514], [3.15, 0.38, 24.469], [5.32, 3.88, 18.666], [5.628, 2.131, 22.71], [9.767, 0.377, 22.999], [5.957, 0.381, 24.521], [3.1, 9.132, 22.512], [0.481, 7.358, 18.973], [1.816, 0.197, 20.157], [10.04, 4.082, 17.121], [2.832, 2.171, 20.334], [0.218, 3.964, 19.121], [7.101, 9.13, 24.099], [1.646, 3.886, 20.696], [8.127, 1.95, 20.498], [4.516, 7.381, 22.994], [7.396, 8.177, 18.518], [3.076, 9.106, 20.368], [4.223, 5.608, 18.775], [6.486, 2.556, 19.64], [5.628, 5.63, 22.709], [3.1, 2.132, 22.512], [0.708, 0.377, 24.525], [3.1, 5.634, 22.512], [7.063, 0.152, 20.275], [8.398, 3.882, 24.473], [8.17, 5.815, 20.497], [1.853, 5.628, 24.099], [5.957, 3.882, 24.523], [0.378, 9.129, 22.711], [2.981, 8.564, 15.542], [7.102, 5.63, 24.1], [1.853, 2.128, 24.099], [1.5, 5.556, 18.821], [7.102, 2.13, 24.1], [0.708, 3.879, 24.527], [3.148, 3.88, 24.468], [2.373, 8.624, 18.246], [4.28, 7.233, 20.821], [8.349, 2.132, 22.515], [5.575, 7.24, 19.122], [1.353, 2.277, 18.801], [3.149, 7.381, 24.47], [9.765, 7.378, 23.0], [4.516, 3.882, 22.995], [4.23, 0.551, 20.863], [9.217, 3.903, 20.795], [6.946, 7.418, 20.806], [2.893, 5.579, 20.366], [0.377, 5.629, 22.713], [4.791, 7.765, 17.188], [9.851, 9.138, 18.952], [9.565, 7.386, 20.86], [0.377, 2.129, 22.714], [5.456, 0.578, 19.017], [4.215, 3.87, 20.762], [4.126, 10.408, 17.12], [0.709, 7.378, 24.524], [1.854, 9.127, 24.098], [9.765, 3.878, 23.0], [1.796, 7.488, 20.524], [8.398, 7.381, 24.474], [8.399, 0.379, 24.472], [4.837, 9.169, 19.337], [8.234, 8.977, 20.322], [4.517, 0.382, 22.996], [0.161, 0.59, 18.979], [5.628, 9.131, 22.709], [9.546, 0.403, 20.823], [8.349, 5.633, 22.514], [6.764, 0.638, 17.473], [4.23, 7.069, 14.664], [9.721, 9.711, 14.492], [1.42, 1.131, 14.404], [1.281, 1.029, 12.293], [0.142, 7.562, 14.579], [8.63, 5.868, 16.914], [2.35, 6.242, 14.076], [2.151, 4.362, 13.029], [8.332, 9.323, 16.674], [4.108, 2.164, 18.698], [8.334, 7.367, 15.439], [5.944, 3.372, 16.826], [3.931, 1.305, 13.688], [5.287, 1.414, 15.71], [10.072, 0.512, 17.056], [0.065, 4.562, 12.919], [9.298, 2.181, 18.91], [8.729, 2.312, 16.543], [6.758, 5.363, 19.117], [7.545, 0.637, 14.919]]}, "structure_after_r2SCAN": {"cell_angstrom": [10.5, 10.5, 30.0], "elements": "Si Si O O Si O Si O O O O O Si O O O Si O O O O Si O O Si O O O O O Si O O O O O O Si O O Si O O O Si O O O O O O Si O Si O O O Si O Si Si O Si Si Si Si Si O Si O Si O O O O Hf O Hf O O Hf O O Hf Hf Hf O Hf Hf O Hf O O O O O O O O Hf Hf O O O Hf Hf O Hf O O O O O Hf O O Hf Hf O O O Hf O O O O O Hf O O O Hf Hf O O O O Hf Hf Hf O O O O Bi O Bi O La Bi O Bi La O O O O La O O O La O O", "tags": "11101100101010010100111100111001100011101110011100100000011110100000011022212222111112112111122221212221221222112112221111211121112221221121212111111111111111111111", "positions_angstrom": [[10.028, 7.69, 11.401], [10.063, 4.877, 11.379], [9.087, 7.907, 10.124], [8.092, 8.083, 7.94], [0.128, 2.489, 9.27], [9.478, 7.258, 12.816], [3.524, 4.917, 7.966], [3.116, 3.634, 7.021], [5.14, 8.082, 12.854], [4.098, 6.416, 5.474], [4.248, 2.973, 11.598], [0.769, 2.7, 6.045], [0.811, 0.05, 11.049], [2.774, 8.664, 6.444], [2.64, 6.227, 7.607], [7.488, 1.344, 10.0], [5.498, 5.743, 6.106], [0.06, 3.67, 10.383], [1.29, 6.825, 5.518], [4.812, 10.078, 6.038], [4.129, 0.402, 11.051], [4.786, 3.526, 10.153], [0.299, 6.283, 10.864], [4.454, 8.455, 10.334], [6.309, 0.128, 6.232], [5.06, 5.32, 7.612], [2.199, 3.298, 14.402], [9.705, 5.915, 18.85], [3.59, 4.445, 9.524], [6.863, 2.955, 7.675], [2.055, 2.389, 7.001], [5.126, 2.214, 9.275], [10.574, 7.309, 16.835], [10.346, 6.828, 7.859], [1.585, 2.335, 8.559], [8.13, 5.674, 8.953], [1.991, 9.756, 10.275], [7.26, 0.525, 11.406], [6.186, 1.368, 12.303], [6.619, 6.899, 6.05], [9.022, 0.632, 13.842], [10.452, 1.016, 9.999], [6.525, 6.869, 10.869], [3.594, 10.123, 8.473], [2.75, 7.057, 6.213], [8.437, 4.99, 11.395], [6.143, 4.372, 10.331], [6.729, 9.507, 11.213], [6.418, 1.572, 5.473], [9.166, 7.465, 5.618], [8.628, 0.561, 12.266], [3.431, 10.082, 6.866], [10.021, 4.987, 6.108], [7.791, 7.989, 6.333], [2.642, 0.963, 6.503], [6.151, 4.342, 5.499], [6.517, 0.387, 7.817], [3.757, 8.952, 16.957], [0.149, 9.175, 11.667], [3.567, 9.786, 10.033], [4.559, 1.451, 12.177], [9.66, 3.036, 8.028], [7.281, 5.514, 10.374], [9.029, 7.041, 8.779], [10.364, 6.546, 6.248], [6.956, 3.012, 6.042], [6.589, 1.735, 8.702], [8.534, 3.008, 5.646], [9.867, 3.431, 6.453], [9.908, 1.955, 14.238], [5.728, 8.214, 11.35], [7.341, 9.453, 5.78], [6.159, 7.465, 24.371], [8.551, 9.214, 22.364], [3.352, 0.464, 24.318], [5.534, 3.955, 18.514], [5.83, 2.215, 22.56], [9.968, 0.461, 22.849], [6.158, 0.465, 24.371], [3.302, 9.216, 22.361], [0.684, 7.451, 18.829], [2.03, 0.29, 20.009], [10.227, 4.174, 16.987], [3.042, 2.258, 20.179], [0.428, 4.054, 18.954], [7.303, 9.214, 23.948], [1.854, 3.976, 20.538], [8.338, 2.029, 20.353], [4.717, 7.465, 22.844], [7.638, 8.184, 18.365], [3.286, 9.196, 20.218], [4.426, 5.681, 18.622], [6.695, 2.629, 19.499], [5.83, 5.714, 22.559], [3.301, 2.216, 22.362], [0.91, 0.462, 24.374], [3.301, 5.718, 22.362], [7.292, 0.225, 20.1], [8.6, 3.966, 24.323], [8.379, 5.897, 20.346], [2.055, 5.712, 23.949], [6.159, 3.966, 24.373], [0.58, 9.213, 22.561], [3.158, 8.648, 15.425], [7.304, 5.714, 23.949], [2.054, 2.212, 23.949], [1.701, 5.657, 18.672], [7.304, 2.214, 23.949], [0.909, 3.963, 24.377], [3.35, 3.965, 24.317], [2.581, 8.738, 18.116], [4.488, 7.308, 20.673], [8.551, 2.216, 22.365], [5.776, 7.31, 18.981], [1.569, 2.367, 18.65], [3.351, 7.465, 24.32], [9.967, 7.462, 22.849], [4.718, 3.966, 22.845], [4.44, 0.642, 20.713], [9.423, 3.992, 20.647], [7.154, 7.5, 20.662], [3.096, 5.666, 20.213], [0.579, 5.713, 22.562], [4.978, 7.85, 17.057], [10.048, 9.237, 18.802], [9.777, 7.466, 20.711], [0.578, 2.213, 22.564], [5.664, 0.663, 18.88], [4.427, 3.957, 20.619], [4.335, 10.488, 17.002], [0.911, 7.462, 24.374], [2.056, 9.211, 23.948], [9.967, 3.962, 22.85], [2.006, 7.58, 20.373], [8.6, 7.465, 24.324], [8.6, 0.463, 24.322], [5.068, 9.244, 19.218], [8.443, 9.052, 20.174], [4.718, 0.466, 22.846], [0.37, 0.686, 18.826], [5.829, 9.216, 22.558], [9.759, 0.494, 20.682], [8.551, 5.717, 22.364], [6.962, 0.726, 17.34], [4.354, 7.103, 14.57], [9.891, 9.872, 14.368], [1.56, 1.316, 14.315], [1.344, 1.01, 12.231], [0.36, 7.744, 14.47], [8.789, 6.014, 16.784], [2.452, 6.405, 13.877], [2.239, 4.554, 12.787], [8.525, 9.45, 16.556], [4.314, 2.255, 18.544], [8.486, 7.517, 15.348], [6.185, 3.451, 16.683], [3.984, 1.252, 13.654], [5.465, 1.475, 15.56], [10.269, 0.641, 16.915], [0.147, 4.595, 12.856], [9.511, 2.276, 18.773], [8.85, 2.459, 16.442], [6.961, 5.424, 18.986], [7.697, 0.761, 14.803]]}, "run_times": ["melt and quench of 2 cells with the learned potential PET-MAD, 64 runs (164 atoms): 2,328 to 7,603 s each on 4 vCPUs (AMD EPYC, Intel Xeon).", "r²SCAN relaxation, 128 runs (164 atoms): 131 to 1,027 s each on 16 vCPUs (AMD EPYC, Intel Xeon).", "HSE06 single point, 4 runs (164 atoms): 417 to 1,067 s each on 16 vCPUs (AMD EPYC, Intel Xeon)."]}